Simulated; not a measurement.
{"formula": "KCdBr2F", "space_group": "P2_1/m", "property": "relaxed structure and formation energy", "method": {"name": "r²SCAN+rVV10", "program": "dft"}, "notes": ["A learned potential took the relaxation's first steps, and DFT finished it. No distortion of lower symmetry was looked for, except any that an order of spins or orbitals brings, so the crystal may be unstable against one.", "The hull is built from a list of measured and predicted phases of these elements, in the same method. Most of those were relaxed by a learned potential and then loosely by DFT, which in a few left the potential's cell as it was.", "A label such as Br1 counts that element's sites, in the structure's order.", "The formation energy is relative to bcc K, hcp Cd, solid Br₂ and F₂ molecules.", "Our list of phases has no other structure of this formula, so none was compared.", "The gap of a halide in r²SCAN+rVV10 is typically 25 to 35% too narrow, by our tests."], "structure": {"cell": {"a": 7.425, "b": 4.106, "c": 9.752, "beta": 113.71}, "sites": [["K", "2e", 0.24, 0.25, 0.1097], ["Cd", "2e", 0.0517, 0.25, 0.6847], ["Br", "2e", 0.2154, 0.25, 0.4756], ["Br", "2e", 0.7026, 0.25, 0.1545], ["F", "2e", 0.9284, 0.25, 0.85]], "relaxed_in": "r²SCAN+rVV10", "before_relaxation": {"source": "a calculated one from the Alexandria database", "space_group": "P2_1/m", "cell": {"a": 7.642, "b": 4.157, "c": 10.101, "beta": 111.06}, "sites": [["K", "2e", 0.2303, 0.25, 0.0991], ["Cd", "2e", 0.0582, 0.25, 0.6839], ["Br", "2e", 0.1972, 0.25, 0.4622], ["Br", "2e", 0.6981, 0.25, 0.1685], ["F", "2e", 0.936, 0.25, 0.8519]]}}, "values": {"formation_energy_eV_per_atom": -1.85, "energy_above_hull_meV_per_atom": 34, "cohesive_energy_eV_per_atom": 3.07, "band_gap_eV": 3.79, "gap_is_direct": false, "least_direct_gap_eV": 3.95, "density_g_per_cm3": 4.03, "volume_Å3_per_atom": 27.22, "magnetic_order": "none", "dimensions_of_bonding": 3, "is_polar": false, "nearest_neighbours_Å": {"Cd–F": 2.15, "K–F": 2.52, "Cd–Br": 2.76}, "neighbours": {"K": "3 F (2 at 2.52 and 1 at 2.66 Å) and 4 Br (1 at 3.28, 2 at 3.45 and 1 at 3.65 Å) [1 more Br at 4.19 Å]", "Cd": "1 F at 2.15 Å and 5 Br (1 at 2.76, 2 at 2.77 and 2 at 2.85 Å) [CdFBr₅ octahedron, angles 86 to 95°]", "Br1": "3 Cd (1 at 2.76 and 2 at 2.85 Å) and 1 K at 3.65 Å", "Br2": "2 Cd at 2.77 Å (95° apart) and 3 K (1 at 3.28 and 2 at 3.45 Å)", "F": "1 Cd at 2.15 Å and 3 K (2 at 2.52 and 1 at 2.66 Å)"}, "shortest_distances_of_other_pairs_Å": {"K–Cd": 3.8, "K–K": 3.92, "Cd–Cd": 3.94}, "lowest_mixture_of_other_formulas": [{"formula": "KCdBr3", "space_group": "Pnma", "share_of_atoms": 0.5, "formation_energy_eV_per_atom": -1.446, "structure_is_by_analogy": true}, {"formula": "K2CdBr2F2", "space_group": "I4/mmm", "share_of_atoms": 0.35, "formation_energy_eV_per_atom": -2.231, "structure_is_from": "Alexandria"}, {"formula": "CdF2", "space_group": "Fm-3m", "share_of_atoms": 0.15, "formation_energy_eV_per_atom": -2.529, "structure_is_from": "the Materials Project"}], "energy_above_that_mixture_meV_per_atom": 34}, "notes_on_the_results": {"notes": ["Through its 5 Br and 1 F, Cd shares edges with 4 Cd. That count leaves out K.", "No moments survive from a start with parallel spins.", "The band gap is indirect, from the zone-boundary point k = (0.5, 0, 0) to Γ. The least direct gap lies at Γ. Here k is in the reciprocal axes of the conventional cell."], "on_the_method": {"known_error": "On compounds with a large volume per atom in our tests, it missed measured formation enthalpies by 0.06 eV per atom and volumes by 1.7% on average. Its competing phases and elements may have used any of our builds. Put on one zero, their energies agreed within 0.13 meV per atom in nine of ten, but about one magnetic run in fifty ended in another state."}}, "run_times": {"relaxation_and_ground_state": ["The learned potential PET-MAD, first guess at the structure, which DFT may not use (10 atoms): 12 s on 4 vCPUs (AMD EPYC).", "r²SCAN+rVV10 single point, 2 runs (10 atoms): 9 s (36 k-points, spin-polarised) and 11 s (140 k-points) on 4 vCPUs (AMD EPYC).", "r²SCAN+rVV10 relaxation (10 atoms, 36 k-points, 8 steps): 8 s on 16 vCPUs (AMD EPYC).", "r²SCAN+rVV10 single point with band energies (10 atoms, 36 k-points, bands at 97 k-points): 7 s on 16 vCPUs (AMD EPYC).", "r²SCAN+rVV10 single point with band energies (10 atoms, 36 k-points, bands at 21 k-points): 7 s on 4 vCPUs (AMD EPYC).", "Together these used 6.6 vCPU-minutes."]}}